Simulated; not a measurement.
{"defect": "a vacancy of N", "passivant": "F", "place": "1.5 Å into the amorphous Si₃N₄ from interface 1, the metal face, (0001), of Al₀.₂₅Ga₀.₇₅N under Si₃N₄", "stack": "Si₃N₄ on the polar faces of Al₀.₂₅Ga₀.₇₅N", "series": ["the passivants of one N vacancy (at N240, a vacancy of N) in a stack of Si₃N₄ on the polar faces of Al₀.₂₅Ga₀.₇₅N, by the passivant", "F at the N vacancy of amorphous Si₃N₄ in a stack of Si₃N₄ on the polar faces of Al₀.₂₅Ga₀.₇₅N, by its depth at interface 1, the metal face, (0001), of Al₀.₂₅Ga₀.₇₅N under Si₃N₄", "F, at the vacancy that N240 leaves in a stack of Si₃N₄ on the polar faces of Al₀.₂₅Ga₀.₇₅N, and in stacks of the same bonding, by the channel's share of Al"], "model": "The clean cell has 292 atoms and is 11.5 × 11.5 Å in the plane. It repeats 12 Å of Al₀.₂₅Ga₀.₇₅N and 11 Å of amorphous Si₃N₄, with no vacuum. In the plane the Al₀.₂₅Ga₀.₇₅N has r²SCAN's lattice constant of GaN (a = 3.184 Å). About a quarter of each plane's cations are Al, at random, but its band edges are an ordered alloy's. The film is one small network of about 3.0 g/cm³, which stands in for the glass. 10% of its atoms are H, which its band edges and permittivity leave out. Interface 1 has ten Ga–N and three Al–N bonds to the film. Interface 2 has seven N–Si bonds to the film, with three threefold N atoms left unbonded to it. Both faces' bonding was chosen by counting electrons, to fill every bond and to offset the crystal's polarisation. In r²SCAN the highest filled level, which lies mostly on N in the film, is 0.5 eV over the channel's valence edge. The cell has one twofold N atom, five fourfold N atoms and one fivefold Si atom. The cell has the bonds of a model of Si₃N₄ on the polar faces of GaN. That is one of 48 networks that were annealed by switching bonds under a model of springs, with 21 H atoms on chosen sorts of site. The learned potential PET-MAD relaxed the lowest, and r²SCAN chose among eight for a low energy, a clean gap, a small field in the channel and a usual density. The cell was aged until 47 anneals and pushes with PET-MAD proposed nothing that r²SCAN put 0.01 eV lower. r²SCAN then relaxed its atoms and its period. A real interface has many local structures, and this is only one.", "method": "Plane-wave PAW DFT in our DFT code, with waves that fade out about a cutoff of 510 eV and end at 561, the one k-point (¼, ¼, ¼) and 0.01 eV of Gaussian smearing. The meta-GGA r²SCAN and the screened hybrid HSE06 each relaxed all the atoms, at a fixed lattice. The learned potential PET-MAD, which knows no charge, relaxed 72 starts of the bare defect and 87 with the passivant, and proposed their forms. Rough neutral single points, and then the relaxed states' orbitals, suggested which charges could be stable with the Fermi level between about 0.4 and 5.1 eV on HSE06's scale below. No charge past ±4 was tried, nor past ±2 in a cell that differs from the clean one only by an O atom or an added H. r²SCAN relaxed the likeliest forms, and any that were built by rule, with the charge +3, +2, +1, 0, −1 or −2 when bare and +2, +1 or 0 with the passivant. In each charge that the bare defect or the passivated one held, it also relaxed any new form among the lowest two that another learned potential found from those forms and 32 or more distortions. For the bare and the passivated defect that search had two rounds, whose starts and forms are counted together, repeats included. The second had more and other distortions, and handed up to twice as many forms to r²SCAN. HSE06 relaxed the lowest of them, and further starts. Each charge's lowest state was then solved again with a free spin and a search for lower electronic states. A charge counts only if it stays at the defect, and its periodic images are removed by this study's own solution of Komsa and Pasquarello's model for layered dielectrics. The single points are only of the charges that HSE06 holds. So small a cell can't show a shallow level. A layer's band edges are calculated apart, in the same functional on a k-mesh, and lined up by the potential at its inner atoms. They are the bulk material's, and lack a thin layer's confinement, though a monolayer's are those of the lone sheet. A crystal's have r²SCAN's shift from spin–orbit coupling, which nothing else has, and a glass's lie in the tails of its bands. No energy has vibrations or temperature.", "known_errors": "Against 10 measured activation energies of H₂'s reaction with dangling bonds and of the H's loss, with zero-point terms, HSE06 was 0.35 eV off on average (16% of their size). That missed our marks, but beat predicting no change between like cases. The others' mean misses were: HISS 0.36 eV (17%), r²SCAN 0.39 eV (18%). At the Si and Ge of a channel, its barriers counted from H₂ in the gas were on average 0.33 eV too low (21%), and its energies to free an H atom 0.48 eV too high (18%). Some of the measured barriers count from H₂ dissolved in the oxide, which could move that first error by 0.1 eV (6%) either way. Those are all in Si, SiGe, SiC or SiO₂, and no other material's, passivant's or step's energy was checked. r²SCAN's anharmonic X–H stretches were on average 2.6% from 12 measured ones, some of them on free surfaces. That failed our check, as it did no better between like cases than predicting no change. Against 10 measured levels of dangling bonds at Si and SiC under SiO₂, HSE06 was 0.58 eV off on average (28% of the gap). That failed our check, as it did no better between like cases than predicting no change. On Si its +1/0 levels were on average 0.31 eV too low (28%), and its 0/−1 levels 0.13 eV too high (12%). On SiC those of a C adatom over a second-layer C, which may not be the measured centre, were 2.01 eV too high (62%). On the hollow site, which was tried afterwards, its +1/0 level was 0.43 eV too low (13%), and its 0/−1 level 0.92 eV too high (28%). Against 46 measured levels of main-group defects in bulk crystals, placed in the middle of such stacks' channels, HSE06 gave a value for 43, and was 0.13 eV off on average (7% of the gap). That missed our marks, but beat predicting no change between like cases. Against 24 measured levels of transition metals placed likewise, HSE06 was 0.18 eV off on average (13% of the gap). That passed our check. Against 9 measured levels in insulators, which are less surely assigned, HSE06 gave a value for 7, and was 0.54 eV off on average (8% of the insulator's calculated gap), mostly too low. That missed our marks, but beat predicting no change between like cases. Against 36 measured valence offsets at insulators, HSE06 was 0.73 eV off on average (36% of their size), mostly too low. That missed our marks, but beat predicting no change between like cases. HSE06's isotropic hyperfine couplings were a median of 22% from 9 measured ones. That missed our marks, but beat predicting no change between like cases. This stack's HSE06 barrier for holes from Al₀.₂₅Ga₀.₇₅N into amorphous Si₃N₄, at its (0001) face, is 0.83 eV (19% of the latter layer's calculated gap) under one laboratory's measurement. This stack's HSE06 barrier for electrons from Al₀.₂₅Ga₀.₇₅N into amorphous Si₃N₄, at its (0001) face, is 0.70 eV (94%) over one laboratory's measurement. At the nitride's K centre (a dangling bond on Si with three N behind it), HSE06 had the neutral's spin on that Si, as measured, at 6 of 6 sites, and the measured negative U at 2 of 6 sites (with no value at 1). The mean of its two levels was 1.22 eV too low (27% of the gap). This is no independent check. A 4×4 k-mesh moved r²SCAN's formation energies of seven defects by up to 0.03 eV (about 1%) in a stack on Si that is 12 Å wide, and a Si vacancy's by 0.18 eV (about 5%) in one of 11 Å. The search for forms had one round unless the method says two, and it can miss a lower one, above all in a glass. After one round, a harder search put some charge over 0.1 eV lower in r²SCAN in 18 of 70 random defects, by 0.55 eV on average (19% of those formation energies) and up to 1.3. After two, a third round did so in 8 of 50 others, by 0.47 eV on average (23% of those formation energies) and up to 1.0. A state with fewer than two unpaired electrons had our DFT code's light search for lower electronic states, and its standard one lowered none of 180 such states. In 139 defects, VASP's r²SCAN levels on the same structures differed by 0.02 eV on average (0.8% of the first layer's HSE06 gap). In 73 cases drawn at random, a wider search from another seed found a passivated form over 0.1 eV lower in r²SCAN for 21, by up to 3.44 eV (74% of its binding energy). In 69 cases, VASP's r²SCAN binding energy on the same structures differed by 0.03 eV on average (0.5%).", "notes": ["The lone interstitial: In HSE06's charge −1 it brings the new bonds Si190–N245, Si206–N269 and Si206–F293. Charge +1 is lower in part of the gap, with holes in a new bond between two of the stack's anions beside the F.", "In HSE06 the valence band of amorphous Si₃N₄ reaches into the gap of Al₀.₂₅Ga₀.₇₅N, to 0.67 eV, so a level or a Fermi level under that lies in that band.", "Bare: In HSE06's charge +1, 0 and −1 one of the stack's own H atoms has left its bond (N155–H156), which makes another defect. Its energy and levels include that reaction.", "With the passivant: In HSE06's charge +2, +1 and 0 one of the stack's own H atoms has left its bond (N155–H156 and N153–H154), which makes another defect. Its energy and levels include that reaction.", "With the passivant: A level within about 1 eV of an edge of amorphous Si₃N₄ may be that of a carrier which the glass traps by itself, beside the defect."], "conventions": "Edges, levels and orbitals count from each functional's own valence edge of Al₀.₂₅Ga₀.₇₅N, where that layer comes nearest to the bare defect, though a lone interstitial inside that layer counts from the edge at its own place. A built-in field makes that edge vary with depth, which moves any energy that changes the charge. A binding energy is what it takes to remove the passivant, and a reaction energy is negative where passivation gives energy off. An energy at an edge or at mid-gap has the Fermi level there in Al₀.₂₅Ga₀.₇₅N, and each defect in its lowest held charge. Atoms keep their numbers in the clean stack, added ones follow those, and z runs across the layers. Each near atom is at its periodic image nearest the defect, so a bond may cross the cell's edge. An IAO charge is an atom's charge in our DFT code's intrinsic atomic orbitals.", "band_edges_eV": {"HSE06": {"Al₀.₂₅Ga₀.₇₅N": {"valence": 0.0, "conduction": 3.72}, "amorphous Si₃N₄": {"valence": 0.67, "conduction": 5.12}}, "HISS": {"Al₀.₂₅Ga₀.₇₅N": {"valence": 0.0, "conduction": 4.6}, "amorphous Si₃N₄": {"valence": 0.61, "conduction": 5.88}}, "TASK": {"Al₀.₂₅Ga₀.₇₅N": {"valence": 0.0, "conduction": 3.68}, "amorphous Si₃N₄": {"valence": 0.75, "conduction": 5.27}}, "r²SCAN": {"Al₀.₂₅Ga₀.₇₅N": {"valence": 0.0, "conduction": 2.9}, "amorphous Si₃N₄": {"valence": 0.74, "conduction": 4.29}}, "G₀W₀ from HSE06, in the bulk crystal, on HSE06's scale, with no like correction to the defect's levels": {"known_error": "G₀W₀'s edges aren't shown to be better than the hybrids'. It has no vertex terms or vibrations, its gap of Si is 1.41 eV, or 26% over the 1.12 measured at room temperature, and a start from r²SCAN made seven crystals' gaps 6 to 15% narrower.", "Al₀.₂₅Ga₀.₇₅N": {"valence": -0.83, "conduction": 3.66}}}, "binding_energy_eV": {"against a free F atom": {"with both in charge +1": {"HSE06": 3.88, "HISS": 4.0, "r²SCAN": 4.24}, "with both in charge 0": {"HSE06": 5.8, "HISS": 6.05, "r²SCAN": 5.97}, "at the valence edge": {"HSE06": 6.78, "HISS": 7.4, "r²SCAN": 6.44}, "at mid-gap": {"HSE06": 4.92, "HISS": 5.1, "r²SCAN": 5.34}, "at the conduction edge": {"HSE06": 4.29, "HISS": 4.16, "r²SCAN": 4.68}}, "against interstitial F, as found at one place 4.7 Å into the amorphous Si₃N₄": {"at the valence edge, with that as the fluoride ion": {"HSE06": 5.77, "r²SCAN": 4.46}, "at mid-gap, with that as the fluoride ion": {"HSE06": 2.05}}}, "reaction_energy_at_mid-gap_eV": {"exchanging atoms with F₂ molecules": {"HSE06": -4.15, "HISS": -4.45, "r²SCAN": -4.49}, "from HF, giving off 1/2 H₂": {"HSE06": -1.24, "HISS": -1.41}}, "effect on the gap of Al₀.₂₅Ga₀.₇₅N": {"bare, it has a deep level in the gap; with the passivant, it has a deep level in the gap": ["HSE06", "HISS", "TASK", "r²SCAN"]}, "lowest_held_charges_as_the_Fermi_level_rises_through_that_gap": {"bare": {"HSE06": ["+1", "−1"], "HISS": ["+1", "−1"], "TASK": ["+1", "−1"], "r²SCAN": ["+1", "−1"]}, "passivated": {"HSE06": ["+2", "0"], "HISS": ["+2", "0"], "TASK": ["+2", "0"], "r²SCAN": ["+2", "0"]}}, "charge_transition_levels_eV": {"bare": {"+1/0, which are never the lowest together in HSE06": {"HSE06": 2.75, "HISS": 3.28, "TASK": 2.27, "r²SCAN": 2.07}, "+1/−1": {"HSE06": 2.48, "HISS": 3.0, "TASK": 2.02, "r²SCAN": 1.84}, "0/−1, which are never the lowest together in HSE06": {"HSE06": 2.2, "HISS": 2.72, "TASK": 1.76, "r²SCAN": 1.61}}, "passivated": {"+2/+1, which are never the lowest together in HSE06": {"HSE06": 2.91, "HISS": 3.41, "TASK": 2.51, "r²SCAN": 2.21}, "+2/0": {"HSE06": 1.87, "HISS": 2.32, "TASK": 1.45, "r²SCAN": 1.27}, "+1/0, which are never the lowest together in HSE06": {"HSE06": 0.83, "HISS": 1.23, "TASK": 0.4, "r²SCAN": 0.34}}}, "agreement_of_the_functionals": {"spread_of_the_binding_energy_at_mid-gap": "0.42 eV, or 9% of HSE06's binding energy", "all_give_the_reaction_with_the_elements_one_sign": true}, "bare_at_mid-gap_in_HSE06": [{"charge": "+1", "net_spin_moment_mu_B": 0, "atoms": [{"atom": "Si229", "bonds_angstrom": {"N291": 1.735, "N285": 1.767, "N242": 1.842, "Si218": 2.469}, "bond_angles_degrees": [85.7, 86.6, 95.1, 97.3, 127.9, 144.8], "iao_charge": 0.96, "iao_charge_in_the_clean_stack": 1.46}, {"atom": "Si218", "bonds_angstrom": {"N276": 1.741, "N153": 1.756, "N269": 1.757, "Si229": 2.469}, "bond_angles_degrees": [90.3, 104.3, 111.4, 113.7, 116.3, 118.7], "iao_charge": 1.23, "iao_charge_in_the_clean_stack": 1.47}, {"atom": "Ga142", "bonds_angstrom": {"N121": 1.881, "N135": 1.887, "N126": 1.893}, "bond_angles_degrees": [115.0, 120.0, 121.2], "iao_charge": 0.92, "iao_charge_in_the_clean_stack": 0.89}, {"atom": "N153", "bonds_angstrom": {"Si218": 1.756, "Si200": 1.808, "Al144": 1.952}, "bond_angles_degrees": [115.1, 116.9, 121.0], "iao_charge": -1.08, "iao_charge_in_the_clean_stack": -0.93}, {"atom": "H154", "bonds_angstrom": {"N272": 1.021}, "iao_charge": 0.32, "iao_charge_in_the_clean_stack": 0.32}, {"atom": "N155", "bonds_angstrom": {"Si215": 1.716, "Si231": 1.786, "Ga150": 1.988}, "bond_angles_degrees": [87.3, 126.8, 129.7], "iao_charge": -1.03, "iao_charge_in_the_clean_stack": -0.91}, {"atom": "H156", "bonds_angstrom": {"N242": 1.016}, "iao_charge": 0.34, "iao_charge_in_the_clean_stack": 0.32}], "distances_across_the_defect_angstrom": {"Si229–Si218": 2.47, "Si229–Ga142": 3.97, "Si218–Ga142": 4.07}, "new_bonds_angstrom": {"H154–N272": 1.02, "H156–N242": 1.02, "Si218–Si229": 2.47}, "broken_bonds_angstrom": {"N153–H154": 2.32, "N155–H156": 2.45}, "largest_move_of_a_host_atom_angstrom": {"within 5 Å": 1.4, "beyond": 0.19}, "localised_orbitals": [{"eV": 3.8, "spin": "both", "filling": 0.0, "share_on_the_near_atoms": 0.67, "largest_shares": {"Ga142": 0.27, "Si229": 0.12, "N126": 0.06, "N135": 0.06}}, {"eV": 4.82, "spin": "both", "filling": 0.0, "share_on_the_near_atoms": 0.39, "largest_shares": {"Si229": 0.17, "Si194": 0.12, "Si218": 0.04, "N291": 0.04}}], "included_correction_for_periodic_images_eV": 0.1}], "passivated_in_HSE06": [{"charge": "+2", "net_spin_moment_mu_B": 0, "atoms": [{"atom": "F293", "bonds_angstrom": {"Si229": 1.71, "Ga142": 2.016}, "bond_angles_degrees": [157.4], "iao_charge": -0.47}, {"atom": "Al136", "bonds_angstrom": {"N129": 1.832, "N121": 1.836, "N122": 1.841}, "bond_angles_degrees": [119.0, 120.4, 120.6], "iao_charge": 1.15, "iao_charge_in_the_clean_stack": 0.92}, {"atom": "H159", "bonds_angstrom": {"Si229": 1.542, "Si218": 1.718}, "bond_angles_degrees": [128.4], "iao_charge": -0.18, "iao_charge_in_the_clean_stack": -0.27}, {"atom": "N153", "bonds_angstrom": {"Si218": 1.72, "Si200": 1.798, "Al144": 1.967}, "bond_angles_degrees": [110.5, 120.0, 122.7], "iao_charge": -1.09, "iao_charge_in_the_clean_stack": -0.93}, {"atom": "H154", "bonds_angstrom": {"N272": 1.019}, "iao_charge": 0.32, "iao_charge_in_the_clean_stack": 0.32}, {"atom": "N155", "bonds_angstrom": {"Si215": 1.721, "Si231": 1.794, "Ga150": 2.004}, "bond_angles_degrees": [86.8, 128.4, 128.7], "iao_charge": -1.03, "iao_charge_in_the_clean_stack": -0.91}, {"atom": "H156", "bonds_angstrom": {"N242": 1.017}, "iao_charge": 0.34, "iao_charge_in_the_clean_stack": 0.32}], "new_bonds_angstrom": {"Ga142–F293": 2.02, "H154–N272": 1.02, "H156–N242": 1.02, "H159–Si218": 1.72, "H159–Si229": 1.54, "Si229–F293": 1.71}, "broken_bonds_angstrom": {"Al136–H159": 5.45, "N153–H154": 2.37, "N155–H156": 2.22}, "largest_move_of_a_host_atom_angstrom": {"within 5 Å": 4.24, "beyond": 0.18}, "included_correction_for_periodic_images_eV": 0.4, "near_atoms_angstrom": {"F293": [-0.1, -0.08, 0.08], "Si229": [0.36, -0.02, 1.72], "Ga142": [0.15, -0.3, -1.91], "H159": [1.65, -0.69, 1.21], "N242": [-1.37, 0.05, 2.24], "N291": [0.51, 1.66, 2.04], "H156": [-2.2, -0.15, 1.68], "N121": [0.59, 1.5, -2.36], "N135": [-1.67, -0.73, -2.24], "H160": [2.39, 1.96, -0.06], "N126": [1.51, -1.6, -2.25], "N276": [0.72, -3.09, 0.29], "Si218": [2.02, -2.36, 1.12], "N253": [-2.13, -2.63, 0.18], "Ga150": [-3.03, 0.55, -1.5], "Si194": [-1.1, 1.75, 2.84], "Al136": [-0.73, 2.77, -2.28], "N155": [-3.57, 0.37], "Al144": [3.27, -1.25, -1.65], "N153": [3.4, -1.91, 0.2], "N129": [-2.49, 2.28, -2.28], "H154": [4.25, 0.31, 0.24], "Si231": [-3.62, 2.63, 1.15], "N122": [-0.25, 4.55, -2.22], "N272": [4.97, 1.02, 0.16], "Si215": [-5.06, 0.69, 1.17], "Si200": [4.84, -2.85, 0.72]}}, {"charge": "+1", "net_spin_moment_mu_B": 1, "atoms": [{"atom": "F293", "bonds_angstrom": {"Si229": 1.716, "Ga142": 1.984}, "bond_angles_degrees": [176.0], "iao_charge": -0.46}, {"atom": "Si229", "bonds_angstrom": {"F293": 1.716, "N291": 1.727, "N242": 1.762, "N285": 1.815}, "bond_angles_degrees": [88.2, 91.4, 96.3, 100.1, 100.7, 160.8], "iao_charge": 1.32, "iao_charge_in_the_clean_stack": 1.46}, {"atom": "N153", "bonds_angstrom": {"Si218": 1.746, "Si200": 1.814, "Al144": 1.971}, "bond_angles_degrees": [112.2, 117.4, 122.8], "iao_charge": -1.07, "iao_charge_in_the_clean_stack": -0.93}, {"atom": "H154", "bonds_angstrom": {"N272": 1.023}, "iao_charge": 0.32, "iao_charge_in_the_clean_stack": 0.32}], "new_bonds_angstrom": {"Ga142–F293": 1.98, "H154–N272": 1.02, "Si229–F293": 1.72}, "broken_bonds_angstrom": {"N153–H154": 2.33}, "largest_move_of_a_host_atom_angstrom": {"within 5 Å": 1.4, "beyond": 0.15}, "hirshfeld_spins": {"Si229": 0.27, "Si218": 0.22, "N285": 0.11, "N276": 0.09}, "hyperfine_couplings_MHz": [{"atom": "F293", "isotope": "F-19", "isotropic": 513.9, "principal_values": [398.5, 403.7, 739.4]}, {"atom": "Si229", "isotope": "Si-29", "isotropic": -312.9, "principal_values": [-366.8, -288.3, -283.7]}, {"atom": "Si218", "isotope": "Si-29", "isotropic": -97.2, "principal_values": [-140.9, -76.0, -74.7]}, {"atom": "N285", "isotope": "N-14", "isotropic": 24.7, "principal_values": [18.4, 18.6, 37.0]}], "localised_orbitals": [{"eV": 2.49, "spin": "down", "filling": 0.0, "largest_shares": {"Si229": 0.26, "Si218": 0.21, "N285": 0.1, "N276": 0.09}}], "included_correction_for_periodic_images_eV": 0.11}, {"charge": "0", "net_spin_moment_mu_B": 0, "atoms": [{"atom": "F293", "bonds_angstrom": {"Si229": 1.804, "Ga142": 1.914}, "bond_angles_degrees": [154.8], "iao_charge": -0.48}, {"atom": "N153", "bonds_angstrom": {"Si218": 1.783, "Si200": 1.797, "Al144": 1.951}, "bond_angles_degrees": [115.9, 117.3, 120.6], "iao_charge": -1.08, "iao_charge_in_the_clean_stack": -0.93}, {"atom": "H154", "bonds_angstrom": {"N272": 1.022}, "iao_charge": 0.32, "iao_charge_in_the_clean_stack": 0.32}, {"atom": "N155", "bonds_angstrom": {"Si215": 1.715, "Si231": 1.786, "Ga150": 1.996}, "bond_angles_degrees": [87.3, 127.2, 130.0], "iao_charge": -1.03, "iao_charge_in_the_clean_stack": -0.91}, {"atom": "H156", "bonds_angstrom": {"N242": 1.014}, "iao_charge": 0.34, "iao_charge_in_the_clean_stack": 0.32}], "new_bonds_angstrom": {"Ga142–F293": 1.91, "H154–N272": 1.02, "Si218–Si229": 2.4, "Si229–F293": 1.8}, "broken_bonds_angstrom": {"N153–H154": 2.31, "N155–H156": 2.42}, "largest_move_of_a_host_atom_angstrom": {"within 5 Å": 1.39, "beyond": 0.19}, "included_correction_for_periodic_images_eV": 0.0}], "higher_forms_with_the_passivant": {"charge +2": {"r²SCAN": [{"eV_higher": 0.23, "net_spin_moment_mu_B": 0, "new_bonds_angstrom": {"Ga142–F293": 1.97, "H154–N272": 1.02, "H159–Si218": 1.66, "H159–Si229": 1.57, "Si229–F293": 1.75}, "broken_bonds_angstrom": {"Al136–H159": 5.41, "N153–H154": 2.33}}, {"eV_higher": 0.57, "net_spin_moment_mu_B": 0, "new_bonds_angstrom": {"Ga142–H159": 1.8, "H154–N272": 1.02, "H159–Si229": 1.67, "Si218–F293": 1.83, "Si229–F293": 1.72}, "broken_bonds_angstrom": {"Al136–H159": 3.74, "N153–H154": 2.38}}, {"eV_higher": 0.62, "net_spin_moment_mu_B": 0, "new_bonds_angstrom": {"H154–N272": 1.02, "Si229–F293": 1.6}, "broken_bonds_angstrom": {"N153–H154": 2.36}}, {"eV_higher": 0.92, "net_spin_moment_mu_B": 0, "new_bonds_angstrom": {"Ga142–H159": 1.82, "H159–Si229": 1.66, "Si218–F293": 1.8, "Si229–F293": 1.74}, "broken_bonds_angstrom": {"Al136–H159": 3.75}}]}, "charge +1": {"HSE06": [{"eV_higher": 0.16, "net_spin_moment_mu_B": 1, "new_bonds_angstrom": {"Ga142–F293": 2.04, "H154–N272": 1.02, "H156–N242": 1.02, "H159–Si218": 1.71, "H159–Si229": 1.55, "Si229–F293": 1.69}, "broken_bonds_angstrom": {"Al136–H159": 5.11, "N153–H154": 2.37, "N155–H156": 2.19}}], "r²SCAN": [{"eV_higher": 0.19, "net_spin_moment_mu_B": 1, "new_bonds_angstrom": {"Ga142–F293": 2.02, "H154–N272": 1.02, "H156–N242": 1.02, "H159–Si218": 1.7, "H159–Si229": 1.55, "Si229–F293": 1.7}, "broken_bonds_angstrom": {"Al136–H159": 5.09, "N153–H154": 2.35, "N155–H156": 2.19}}, {"eV_higher": 0.31, "net_spin_moment_mu_B": 1, "new_bonds_angstrom": {"Ga142–F293": 1.99, "Si229–F293": 1.71}}, {"eV_higher": 0.36, "net_spin_moment_mu_B": 1, "new_bonds_angstrom": {"Ga142–F293": 1.98, "H154–N272": 1.02, "H159–Si218": 1.65, "H159–Si229": 1.58, "Si229–F293": 1.73}, "broken_bonds_angstrom": {"Al136–H159": 5.07, "N153–H154": 2.33}}, {"eV_higher": 1.14, "net_spin_moment_mu_B": 1, "new_bonds_angstrom": {"H154–N272": 1.03, "H159–Si229": 1.7, "Si218–F293": 1.81, "Si229–F293": 1.78}, "broken_bonds_angstrom": {"Al136–H159": 2.0, "N153–H154": 2.31, "Si229–N285": 3.05}}]}, "charge 0": {"r²SCAN": [{"eV_higher": 0.45, "net_spin_moment_mu_B": 0, "new_bonds_angstrom": {"Ga142–F293": 1.88, "H154–N272": 1.03, "Si218–Si229": 2.41, "Si229–F293": 1.84}, "broken_bonds_angstrom": {"N153–H154": 2.27}}, {"eV_higher": 0.96, "net_spin_moment_mu_B": 0, "new_bonds_angstrom": {"Ga142–Si229": 2.53, "H154–N272": 1.02, "Si218–F293": 1.75, "Si229–F293": 1.75}, "broken_bonds_angstrom": {"N153–H154": 2.32, "Si229–N285": 3.07}}, {"eV_higher": 0.99, "net_spin_moment_mu_B": 0, "new_bonds_angstrom": {"Ga142–F293": 1.98, "H154–Si218": 1.65, "H154–Si229": 1.57, "Si229–F293": 1.73}, "broken_bonds_angstrom": {"N153–H154": 2.4}}, {"eV_higher": 1.19, "net_spin_moment_mu_B": 0, "new_bonds_angstrom": {"Ga142–Si229": 2.53, "Si218–F293": 1.73, "Si229–F293": 1.79}, "broken_bonds_angstrom": {"Si229–N285": 3.08}}]}}, "run_times": ["r²SCAN relaxation in our DFT code, 49 runs (291 to 293 atoms): 58 to 2,036 s each on 16 vCPUs (AMD EPYC, AMD EPYC 9755, Intel Xeon, Intel Xeon 6975P-C).", "search of the defect's forms with the learned potential PET-MAD, 6 runs (291 to 293 atoms): 321 to 1,302 s each on 16 vCPUs (AMD EPYC, Intel Xeon).", "r²SCAN single point with a search for lower states in our DFT code, 7 runs (291 to 293 atoms): 122 to 375 s each on 16 vCPUs (AMD EPYC, Intel Xeon, Intel Xeon 6975P-C).", "r²SCAN rough single points on the proposed forms in our DFT code, 22 runs (291 to 293 atoms): 38 to 304 s each on 16 vCPUs (AMD EPYC, AMD EPYC 9755, Intel Xeon, Intel Xeon 6975P-C, Intel Xeon Platinum 8488C).", "relaxations with a learned potential, and not DFT, 18 runs (291 to 293 atoms): 8 to 32 s each on one shared H100.", "r²SCAN relaxation in our DFT code, 32 runs (291 to 292 atoms): 12 to 29 s each on one H100.", "HSE06 relaxation in our DFT code, 5 runs (291 to 293 atoms): 342 to 1,275 s each on 16 vCPUs (AMD EPYC, Intel Xeon, Intel Xeon 6975P-C, Intel Xeon Platinum 8259CL).", "HSE06 single point with a search for lower states in our DFT code (292 atoms): 37 s on one H200.", "HSE06 relaxation in our DFT code, 2 runs (291 to 293 atoms): 414 to 774 s each on 32 vCPUs (AMD EPYC).", "HSE06 single point with a search for lower states in our DFT code, 6 runs (291 to 293 atoms): 878 to 1,463 s each on 32 vCPUs (AMD EPYC, AMD EPYC 9755, Intel Xeon).", "HISS single point with a search for lower states in our DFT code, 3 runs (291 atoms): 571 to 1,387 s each on 32 vCPUs (AMD EPYC, Intel Xeon).", "HISS single point with a search for lower states in our DFT code (292 atoms): 59 s on one H200.", "TASK single point with a search for lower states in our DFT code, 4 runs (291 to 292 atoms): 134 to 420 s each on 16 vCPUs (AMD EPYC, AMD EPYC 9755, Intel Xeon 6975P-C).", "r²SCAN single point with a search for lower states in our DFT code, 5 runs (292 atoms): 12 to 18 s each on one H100.", "HSE06 relaxation in our DFT code, 4 runs (292 atoms): 17 to 31 s each on one H100.", "HSE06 single point with a search for lower states in our DFT code, 3 runs (292 atoms): 37 to 45 s each on one H100.", "HISS single point with a search for lower states in our DFT code, 3 runs (292 atoms): 55 to 86 s each on one H100.", "TASK single point with a search for lower states in our DFT code, 3 runs (292 atoms): 13 to 18 s each on one H100."]}